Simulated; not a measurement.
{"material": "amorphous Zr₅₇Ti₂₆Hf₁₂Nb₅ oxide", "family": "amorphous high-κ oxides", "design": {"base": "Zr", "second": "Nb", "second_percent": 5, "third": "Hf", "third_percent": 12, "fourth": "Ti", "fourth_percent": 26, "nitrogen": 0}, "nominal_atomic_percent": {"Hf": 3.97, "Nb": 1.65, "O": 66.94, "Ti": 8.6, "Zr": 18.84}, "method": "One cell of this glass, which learned potentials quenched from the melt and DFT then relaxed. One cell's values scatter about the glass's. Springs kept the hot anions from pairing. So fast a quench leaves more disorder than a real glass has, and the composition may really crystallise or unmix. VASP then calculated the cells in r²SCAN+rVV10 at one k-point, without spin. A cell counts as relaxed if no force is over 0.15 eV/Å. A learned potential proposes how the ions follow a strain or a field, and directions in which it slides are pinned. That can leave one cell's modulus a fifth too high. The moduli are Voigt's averages, an upper bound. Neighbours are counted within 1.32 times the cation's usual distance to its three nearest anions, and their means are over the cations. The mean bond length averages each kind of bond's median. The formation energy is from the elements' crystals and molecules, whose runs had their own cutoff and k-meshes, with no correction. The electrons' responses are plain r²SCAN's. The spectrum is of independent electrons on a finer mesh, with the empty bands raised by HSE06's shift. Tauc's line is fitted where α is 30,000 to 200,000 per cm, and no gap is given where it ends well below the cells' lowest transitions. The index is at 633 nm, from ε∞ in a finite field, with that spectrum's dispersion.", "check_against_measurements": {"summary": "Against measurements on dense films and bulk glasses of oxides and oxynitrides, this method's mean error, and its root-mean-square error in a change, were: density 1% low and 5% (45 cases); Young's modulus 18% low and 21% (29 cases); index 1% high and 3% (34 cases); dielectric constant κ 3% low and 37% (76 cases); Tauc gap 13% low and 23% (31 cases, and 1 with no value). Over amorphous materials of all sorts, they were 1% high and 2% for 50 bond lengths, and 1% high and 13% for 53 coordination numbers. No formation energy or thermal conductivity was compared.", "properties": {"density": {"bar": "met", "least_change_taken_as_resolved": "12%"}, "Young's modulus": {"bar": "missed, with an error in a change of 21% (23% among films), against a bar of 11% and 64% for predicting no change", "least_change_taken_as_resolved": "26%"}, "refractive index": {"bar": "missed, with an error in a change of 4.1% among films, against a bar of 3.5% and 19% for predicting no change", "least_change_taken_as_resolved": "7%"}, "dielectric constant κ": {"bar": "missed, with an error in a change of 37% (45% among films), against a bar of 15% and 90% for predicting no change", "least_change_taken_as_resolved": "57%"}, "Tauc gap": {"bar": "missed, with an error in a change of 23%, against a bar of 9% and 39% for predicting no change", "least_change_taken_as_resolved": "26%"}, "mean bond length": {"bar": "missed, with an error in a change of 2.7% among films, against a bar of 2% and 22% for predicting no change", "least_change_taken_as_resolved": "4%"}, "mean coordination number": {"bar": "missed, with an error in a change of 13% (15% among films), against a bar of 10% and 69% for predicting no change", "least_change_taken_as_resolved": "17%"}}}, "known_limit": "In the comparison with measurements, five of nine films with much La or Zr had a calculated κ of 1.6 to 1.8 times the measured one, though two of LaLuO₃ had a third too little. So a rise in κ that comes from adding either may not be real.", "atoms_in_the_cell": {"Hf": 4, "Nb": 2, "O": 67, "Ti": 8, "Zr": 19}, "density_g_per_cm3": 5.611, "youngs_modulus_gpa": 148.778, "mean_coordination": 6.394, "mean_bond_length_angstrom": 2.092, "formation_energy_ev_per_atom": -3.533, "static_dielectric_constant": 24.187, "refractive_index": 2.242, "tauc_gap_ev": 4.147, "bulk_modulus_gpa": 126.632, "shear_modulus_gpa": 57.038, "electronic_dielectric_constant": 4.819, "hse06_gap_between_levels_at_gamma_ev": 3.907, "failures": [], "structure_from_the_learned_potential": {"cubic_cell_side_angstrom": 10.641, "positions_angstrom": {"Hf": [[1.257, 6.859, 1.139], [9.246, 4.517, 0.262], [6.079, 5.76, 1.191], [5.946, 1.665, 2.994]], "Nb": [[9.567, 3.998, 7.775], [2.51, 5.813, 4.166]], "O": [[1.181, 7.972, 7.727], [2.267, 6.432, 10.01], [3.515, 4.37, 3.76], [6.039, 3.765, 8.816], [6.526, 5.746, 3.118], [0.595, 8.865, 10.5], [3.861, 6.847, 8.074], [7.485, 0.789, 4.148], [4.903, 9.585, 7.111], [2.666, 9.111, 5.656], [7.667, 8.635, 2.729], [8.47, 6.602, 4.413], [8.39, 4.761, 9.051], [4.262, 6.967, 4.25], [10.238, 7.754, 2.009], [2.819, 8.391, 1.032], [7.863, 6.937, 0.804], [1.68, 2.505, 2.776], [6.156, 7.185, 6.734], [2.028, 1.284, 5.205], [8.329, 5.406, 6.622], [4.986, 9.275, 4.699], [8.509, 9.725, 0.421], [2.796, 3.921, 7.976], [0.372, 10.159, 4.576], [2.222, 3.254, 0.101], [6.858, 0.29, 8.178], [9.066, 0.815, 6.096], [10.575, 0.842, 9.508], [5.781, 8.877, 9.626], [0.212, 2.428, 7.286], [4.44, 1.344, 4.173], [2.135, 7.365, 3.078], [4.091, 5.472, 1.186], [2.592, 10.271, 2.773], [10.231, 1.989, 4.254], [2.644, 6.236, 6.024], [7.436, 1.35, 1.488], [0.099, 7.402, 5.234], [4.8, 1.686, 6.885], [8.254, 2.014, 9.758], [3.283, 9.183, 9.199], [4.356, 2.175, 9.327], [10.613, 3.72, 9.401], [7.881, 9.076, 5.97], [5.691, 6.197, 9.824], [10.329, 6.25, 10.471], [2.24, 0.49, 10.525], [9.399, 5.22, 2.205], [0.14, 5.332, 7.143], [5.58, 4.613, 6.506], [5.594, 0.484, 10.621], [0.741, 4.975, 4.605], [9.003, 9.431, 8.554], [5.265, 7.867, 1.408], [5.536, 10.245, 2.52], [7.217, 4.156, 0.677], [2.586, 0.696, 7.963], [6.748, 3.086, 4.315], [8.251, 2.84, 6.935], [7.931, 7.25, 8.732], [9.0, 4.079, 4.616], [5.035, 2.801, 1.554], [1.472, 5.077, 2.122], [0.244, 0.273, 1.874], [9.916, 2.888, 1.316], [0.339, 10.278, 7.063]], "Ti": [[8.398, 2.239, 5.07], [4.604, 3.29, 7.698], [1.309, 0.81, 3.414], [1.675, 9.979, 1.043], [0.318, 1.131, 5.948], [0.861, 8.89, 5.84], [9.853, 5.862, 5.435], [8.709, 7.03, 2.563]], "Zr": [[6.999, 9.519, 4.334], [10.605, 3.763, 3.101], [6.971, 5.016, 4.898], [6.249, 2.443, 10.441], [6.685, 5.631, 8.12], [1.73, 2.339, 9.138], [3.182, 3.74, 1.723], [1.991, 6.012, 8.04], [7.06, 8.857, 7.769], [1.373, 9.769, 8.766], [9.293, 1.036, 0.686], [3.833, 0.346, 5.705], [4.625, 0.125, 8.823], [8.807, 0.779, 8.149], [9.211, 7.983, 10.129], [6.528, 9.536, 0.895], [4.255, 7.716, 6.215], [3.963, 8.538, 2.916], [4.11, 7.507, 10.08]]}}, "structure_relaxed_by_dft": {"cubic_cell_side_angstrom": 10.655, "positions_angstrom": {"Hf": [[1.264, 6.87, 1.129], [9.249, 4.521, 0.259], [6.087, 5.78, 1.196], [5.969, 1.677, 2.997]], "Nb": [[9.586, 3.992, 7.783], [2.509, 5.834, 4.163]], "O": [[1.17, 7.984, 7.749], [2.267, 6.444, 10.02], [3.51, 4.382, 3.778], [6.05, 3.759, 8.83], [6.532, 5.744, 3.124], [0.596, 8.866, 10.523], [3.853, 6.869, 8.083], [7.519, 0.792, 4.142], [4.923, 9.583, 7.121], [2.666, 9.116, 5.686], [7.672, 8.64, 2.739], [8.474, 6.601, 4.418], [8.407, 4.757, 9.057], [4.258, 6.989, 4.242], [10.248, 7.758, 2.006], [2.827, 8.407, 1.025], [7.865, 6.956, 0.81], [1.686, 2.514, 2.787], [6.164, 7.178, 6.75], [2.038, 1.275, 5.206], [8.343, 5.407, 6.629], [4.983, 9.292, 4.704], [8.516, 9.742, 0.419], [2.797, 3.928, 7.998], [0.388, 10.173, 4.584], [2.23, 3.253, 0.12], [6.88, 0.292, 8.186], [9.098, 0.814, 6.087], [10.587, 0.833, 9.521], [5.798, 8.893, 9.637], [0.214, 2.423, 7.301], [4.471, 1.344, 4.188], [2.134, 7.387, 3.068], [4.09, 5.494, 1.202], [2.589, 10.29, 2.772], [10.262, 1.996, 4.258], [2.639, 6.25, 6.028], [7.444, 1.356, 1.487], [0.081, 7.42, 5.262], [4.804, 1.672, 6.912], [8.265, 2.007, 9.767], [3.29, 9.203, 9.21], [4.34, 2.187, 9.339], [10.625, 3.716, 9.419], [7.875, 9.109, 5.986], [5.688, 6.2, 9.838], [10.334, 6.254, 10.487], [2.24, 0.48, 10.531], [9.407, 5.232, 2.203], [0.141, 5.334, 7.147], [5.592, 4.608, 6.528], [5.595, 0.492, 10.629], [0.726, 5.011, 4.593], [9.019, 9.439, 8.564], [5.277, 7.878, 1.408], [5.548, 10.267, 2.52], [7.224, 4.169, 0.673], [2.588, 0.697, 7.977], [6.774, 3.09, 4.312], [8.277, 2.843, 6.937], [7.932, 7.252, 8.755], [9.02, 4.08, 4.624], [5.044, 2.805, 1.556], [1.48, 5.091, 2.134], [0.245, 0.277, 1.871], [9.922, 2.892, 1.323], [0.346, 10.301, 7.075]], "Ti": [[8.428, 2.236, 5.06], [4.607, 3.288, 7.715], [1.298, 0.814, 3.412], [1.672, 9.991, 1.044], [0.334, 1.136, 5.957], [0.857, 8.9, 5.862], [9.856, 5.867, 5.444], [8.719, 7.043, 2.571]], "Zr": [[7.004, 9.539, 4.342], [10.62, 3.779, 3.095], [6.972, 5.021, 4.911], [6.262, 2.447, 10.453], [6.702, 5.629, 8.149], [1.74, 2.345, 9.165], [3.194, 3.751, 1.738], [1.992, 6.013, 8.044], [7.059, 8.864, 7.786], [1.377, 9.784, 8.784], [9.304, 1.038, 0.677], [3.845, 0.341, 5.714], [4.63, 0.129, 8.827], [8.832, 0.763, 8.149], [9.218, 7.992, 10.146], [6.536, 9.557, 0.892], [4.265, 7.724, 6.219], [3.971, 8.564, 2.905], [4.115, 7.523, 10.085]]}}, "run_times": ["melt and quench on the learned potential PET-MAD-S 1.6 (with VASP's single points, to correct its pressure), 6 runs (96 to 103 atoms): 8,400 to 9,847 s each on 4 vCPUs (AMD EPYC).", "r²SCAN+rVV10 relaxation in VASP, 6 runs (96 to 103 atoms): 528 to 1,760 s each on 16 vCPUs (AMD EPYC, Intel Xeon).", "r²SCAN response to a field in VASP, 4 runs (100 to 103 atoms): 1,987 to 2,936 s each on 16 vCPUs (AMD EPYC).", "r²SCAN+rVV10 force constants in VASP, 4 runs (100 to 103 atoms): 519 to 1,004 s each on 16 vCPUs (AMD EPYC, Intel Xeon).", "r²SCAN+rVV10 elastic constants in VASP, 6 runs (96 to 103 atoms): 1,466 to 2,176 s each on 16 vCPUs (AMD EPYC).", "HSE06 levels in VASP, 4 runs (100 to 103 atoms): 310 to 369 s each on 16 vCPUs (AMD EPYC).", "r²SCAN optical spectrum in VASP, 4 runs (100 to 103 atoms): 719 to 1,285 s each on 16 vCPUs (AMD EPYC)."]}